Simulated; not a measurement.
{"formula": "ZnMn2O4", "space_group": "I4_1/amd", "property": "the optical frequencies, with the atoms that move in each", "method": {"name": "lattice dynamics at Γ, starting from the crystal as relaxed in PBE0", "program": "our DFT code", "run_in": "PBE0", "as_run": ["Our DFT code calculated the vibrations at Γ by perturbation theory in PBE0, for the relaxed crystal, in its magnetic order and averaged over that order's domains. The force constants come from a coarser k-mesh than usual, on which soft polar vibrations come out too soft."], "in_general": "The harmonic frequencies at the zone centre of the primitive cell are calculated in the ground state's own method and magnetic order, for a metal or an insulator. They leave out the longitudinal shift, anharmonicity and the rest of the zone, so they can't show that a crystal is stable. Against 15 or more crystals' measurements, r²SCAN's and HSE06's highest frequency was typically 2 or 3% off, more if soft. Our DFT code gives the force constants, or VASP the forces on displaced atoms, from which our own scripts take them. The scripts impose the crystal's symmetry and the acoustic sum rule, and find the modes."}, "notes": ["Our DFT code calculated the vibrations at Γ by perturbation theory in PBE0, for the relaxed crystal, in its magnetic order and averaged over that order's domains. The force constants come from a coarser k-mesh than usual, on which soft polar vibrations come out too soft."], "values": {"lowest_optical_vibration_at_Γ_in_cm⁻¹": 132, "highest_vibration_at_Γ_without_the_longitudinal_shift_in_cm⁻¹": 696}, "structure": {"origin_choice": 2, "cell": {"a": 5.699, "c": 9.31}, "sites": [["Zn", "4a", 0, 0.75, 0.125], ["Mn", "8d", 0, 0, 0.5], ["O", "16h", 0, 0.0258, 0.2543]], "relaxed_in": "PBE0", "starting_structure": "a measured one from the Crystallography Open Database"}, "notes_on_the_results": {"notes": ["Optical vibrations at Γ in cm⁻¹, each with the element that has the largest share of its kinetic energy: 132 (×2, 73% Mn), 166 (×2, 59% Mn), 173 (86% Zn), 173 (×2, 92% Zn), 177 (57% Zn), 202 (95% Mn), 231 (83% Mn), 252 (×2, 42% O), 286 (92% Mn), 288 (74% O), 302 (×2, 96% O), 325 (100% O), 364 (87% O), 366 (×2, 70% O), 394 (73% Mn), 395 (100% O), 401 (52% Mn), 408 (100% O), 473 (59% O), 485 (83% O), 488 (×2, 97% O), 508 (×2, 68% O), 538 (92% O), 609 (×2, 100% O), 612 (80% O), 625 (×2, 70% O), 651 (99% O), 670 (88% O), 696 (100% O). In a polar crystal these are the transverse frequencies.", "Each element's frequency in cm⁻¹, if one of its atoms moved in every primitive cell, all in step, with the other atoms held, as a root mean square over sites and directions: Zn 200, Mn 320 and O 477. The root mean square of all the frequencies at Γ, with the three acoustic ones as zero, is 406 cm⁻¹."]}, "run_times": {"this_calculation": ["Our DFT code, PBE0 DFPT Γ-point phonons with their ground state (14 atoms, 3×3×3 k-mesh, spin-polarised): 35 min on 16 vCPUs (Intel Xeon)."]}}